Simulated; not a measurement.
{"title": "A matched pair for the selective deposition of Mo: MoCl₅, with aniline as the inhibitor, on W(110) and on Si₃N₄", "precursor": "MoCl₅ [molybdenum pentachloride]", "inhibitor": "aniline", "co-reactant": "H₂ [hydrogen]", "series": ["Selective deposition: each precursor, after aniline, on two surfaces. The first is bare W(110), and the second is amorphous Si₃N₄ with 4.3 NH₂ and 4.3 NH per nm²", "Selective deposition: MoCl₅ [molybdenum pentachloride], after each inhibitor, on two surfaces. The first is bare W(110), and the second is amorphous Si₃N₄ with 4.3 NH₂ and 4.3 NH per nm²"], "method": "Plane-wave PAW DFT, on periodic slabs. Learned potentials quenched any glass and proposed the poses and paths, and r²SCAN+rVV10 refined the lowest, so it gives the structures, bond lengths and charges. The other functionals' energies are single points on those structures, with hybrids only where the slab has a gap. A lower pose or path may exist, and only a few sorts of first reaction were searched. On a layer those were up to three sorts at what is left of the surface, and one attack on the inhibitor.", "known_errors": "Such calculations failed our test of whether they predict a measured selectivity. A kinetic rule, which we fixed beforehand, turned their energies into a call of growth on one surface, on the other, or with no selectivity. It was right for 22 of 50 published cases (44%), where always saying “no selectivity” is right for 25. Of the 25 selective cases it got 6 and had 3 backwards, and it called 9 of the other 25 selective. Where all the functionals agreed it was right for 19 of 38. On 24 further cases it got 11, as does that same guess. This tests the slabs, the energies and that rule together, and says nothing of any one energy's accuracy. The simpler comparisons of rates that are given here weren't tested themselves, and neither they nor the methods' agreement should be read as a forecast of whether or where a film grows. Each surface is one small, ideal patch, which is taken to stay as it is. A rate is that of the most reactive site that was found, however scarce, so a face with few such sites can seem as reactive as one with many. Steps, grain boundaries, dirt, later reactions, the precursor's decomposition in the gas and the growth of nuclei are left out, so a ratio of first steps' rates isn't a film's selectivity. This method's transition states missed our check against measurements: r²SCAN+rVV10 put 18 of 19, mostly of small molecules on silicon and metals, lower against the gas than experiments do, and was off by 0.38 eV on average (76% of their mean size, or 3.7 decades in a rate at 250 °C), and rev-vdW-DF2 by 0.30 eV (59%). A second check judged r²SCAN+rVV10's mean errors by pass marks that we fixed beforehand. Its measurements are mostly of small molecules, and its desorptions mostly of weakly bound ones, near 200 K. The 55 free-energy barriers to desorption from metals were 22% off, mostly too high, which passes, but is no better than guessing one value for all (rev-vdW-DF2 was 30% off, mostly too low, and misses). Without Au and Ag r²SCAN+rVV10's error is 32%, which would miss. The 31 on bare oxides and graphite were 18% off, which passes (rev-vdW-DF2 was 29% off, and misses). The 20 prefactors of desorption were 1.5 decades off, mostly too high, which only just passes, but is no better than guessing one value for all. The 16 free-energy barriers to a first reaction on metals were 26% off, mostly too low, which misses (rev-vdW-DF2 was 26% off, mostly too low, and misses). The 14 free-energy barriers to a layer's decomposition on metals were 51% off, mostly too high, which misses, and is no better than guessing one value for all (rev-vdW-DF2 was 50% off, and misses). The worst was four times too high, in a perfect layer that left its fragments no free site, and 3 more layers gave no value. The 10 chances that a precursor reacts at a collision were 4.2 decades off, too high in 8, which misses, and is no better than guessing one value for all (rev-vdW-DF2 was 4.0 decades off, too high in 8, and misses). About half of those references are our estimates from the dose that saturates a face, whereas the calculation is for its best site. The 12 chances that H₂ or CH₄ reacts at a collision with a metal were 1.6 decades off, too high in 12, which passes (rev-vdW-DF2 was 1.0 decades off, too high in 10, and passes). The 43 full layers' densities were 27% off, which misses. On metals the outcome was right for 42 of 43 molecules that react on heating, and 18 of 27 that leave whole, which misses. Another 5 of its slowest cases hadn't ended. No rate was checked for a precursor of Mo, Ru or Hf, on a native oxide, or for any precursor on a layer. The Si₃N₄ slab isn't in its lowest form. The values here count from the slab as it was prepared, unless they say otherwise.", "definitions": "Energies are electronic ones, in eV, with no zero-point term. A binding energy, a top and a reaction energy count from the surface and the molecule apart, and are negative where they lie lower. A reaction's top is its highest saddle, or what stands in for one, and its products may lie higher still. Its barrier is that top above the whole molecule's bound state, as it's given. No barrier was searched between that state and the gas or a path's start, so the desorption barrier is taken as the binding's size. A reaction's values are those of the site where its path was followed, and its product may lie lower at another. A table of the fastest reaction's rates takes each method's own fastest at each temperature. But on a layer each reaction's way in from the gas was followed too, and gives the top where it's the harder step. A layer's loss counts from the intact layer, with any co-reactant apart. It's that of one of the better-held molecules, so a weaker one may go sooner, and the last ones later. A method that has no value for it is given r²SCAN+rVV10's in the fates. Those and the uptakes are a freshly dosed layer's, before any co-reactant. A star marks what is bound to the surface, and ·H a molecule or ligand that has taken up a hydrogen.", "rates": {"about": "Rates are by transition-state theory, from each named method's energies on r²SCAN+rVV10's structures, with a value for each temperature. The spread is the range of the methods' logarithms. rev-vdW-DF2 and optB88-vdW are close kin, so their agreement shows little. Gases are ideal, with their translation, rigid rotation, symmetry number and spin. Calculated vibrations are r²SCAN+rVV10's harmonic ones, of the whole molecule and of the surface's light atoms that it engages. A small imaginary one counts as real, and any under 50 cm⁻¹ is raised to that. Vibrations from the clean face are r²SCAN+rVV10's harmonic ones for the same sort of state without the inhibitor, so they leave out any entropy that crowding takes. Estimated vibrations come from a rule of ours, which turns a gas's rigid motions into soft vibrations and is fitted to calculated ones, so their prefactors are only typical ones. On 919 calculated states, most of them outside that fit, it misses the free energy's thermal part by 12% on average (about 13-fold in a rate at 280 °C), and by far more with bulky ligands, so it's shifted to match a like calculated state where there is one. Every site is taken to cover 0.2 nm², to match the calculated one, to ignore its neighbours and to trap each molecule that strikes it while it's empty. Desorption follows from that by detailed balance. “At once” marks a constant over kT/h, about 10¹³ s⁻¹, where this theory fails and no spread is given. A reaction's rate is how fast an unreacted site is converted for good, if that were its only reaction. A product can fall back until its by-product leaves, or until a further step uses it up, which is assumed to take a second. Only the time that a site spends unreacted is counted, so a rate can exceed that step's. A reaction with no barrier, whose product lies below the bound molecule, is taken straight from the gas, with no wait as that molecule, so its rate is an upper limit. A layer's group that leaves as a molecule counts as lost only once it's in the gas. An H atom that splits off an arriving molecule on a metal is assumed not to return. The rate includes the wait for a molecule, so it can't exceed the collisions, and methods that all reach that limit may still differ on the barrier. Tunnelling, other conformers and a weakly bound molecule's free gliding are left out, so the spread isn't the whole error. These are single steps on an ideal face, and not rates of growth.", "celsius": [250, 400, 550], "pressures_Pa": {"inhibitor": 100, "co-reactant": 100}}, "surfaces": {"W(110)": {"is": "bare W(110)", "work_function_eV": {"r²SCAN+rVV10": 4.99}}, "Si₃N₄": {"is": "amorphous Si₃N₄ with 4.3 NH₂ and 4.3 NH per nm²", "note": "This is one patch of 1.2 nm² of one glass, whose sites differ from each other and from other patches'. Its top has tetrahedra that share an edge, which may be unusually reactive.", "slab's_band_edges_from_the_vacuum_eV": {"r²SCAN+rVV10": {"highest_filled": -4.53, "lowest_empty": -0.76}, "HSE06-D3(BJ)": {"highest_filled": -5.15, "lowest_empty": -0.75}}}}, "precursor_on_the_clean_surfaces": {"W(110)": {"cell": "1.13 nm², 64 atoms before the gas, 3×3 k-points and 510 eV", "doubts": ["Some of these results are doubtful; see the notes after them."], "whole_molecule": {"held_by": "4 bonds between its Mo and the face's W and 6 bonds between its Cl and the face's W", "shortest_distances_Å": {"its Mo to the face's W": 2.74, "its Cl to the face's W": 2.42}, "its_most_stretched_bond": "Mo–Cl, by 18%", "bader_charge_of_the_bound_molecule_e": -1.73, "binding_energy_eV": {"r²SCAN+rVV10": -6.79, "rev-vdW-DF2": -6.19, "optB88-vdW": -6.05, "spread": "0.74 eV (11%)"}, "vibrations": "calculated", "desorption": {"log10_prefactor_per_second_at_400_C": 18.0, "log10_rate_constant_per_second": {"r²SCAN+rVV10": [-46.1, -31.8, -22.7], "rev-vdW-DF2": [-40.3, -27.3, -19.1], "optB88-vdW": [-39.0, -26.3, -18.2], "spread": [7.1, 5.5, 4.5]}}}, "fastest_reaction_by_r²SCAN+rVV10_at_400_C": {"equation": "MoCl₅ → MoCl₄* + Cl*", "doubts": ["Some of these results are doubtful; see the notes after them."], "sort": "scission of its Mo–Cl bond", "lengths_at_its_top_Å": {"Mo–Cl, parting": 2.69}, "bader_charge_of_the_gas's_atoms_at_its_end_e": -1.92, "vibrations": "calculated", "log10_prefactor_per_second_at_400_C": 12.5, "notes_on_the_results": {"doubts": ["By r²SCAN+rVV10 at 400 °C its product mostly falls back, so its rate rests on the assumed further step, and would be higher if that is quicker, as when its parts move apart on the metal or one of them desorbs."]}}, "notes_on_the_results": {"doubts": ["The search for poses also met a reacted state (MoCl₅ → MoCl₃* + Cl* + Cl*) at about -7.4 eV in r²SCAN+rVV10, below the bound molecule and every product on the surface that is given. No path to it is given, so the molecule may be held more firmly than these values and rates suggest."]}}, "Si₃N₄": {"cell": "1.16 nm², 105 atoms before the gas, 1×1 k-points and 510 eV", "doubts": ["Some of these results are doubtful; see the notes after them."], "whole_molecule": {"held_by": "1 bond between its Mo and the face's N and 2 hydrogen bonds between its Cl and the face's H", "shortest_distances_Å": {"its Mo to the face's N": 1.88, "its Cl to the face's H": 2.08}, "its_most_stretched_bond": "Mo–Cl, by 10%", "bader_charge_of_the_bound_molecule_e": -0.68, "binding_energy_eV": {"r²SCAN+rVV10": -2.49, "rev-vdW-DF2": -2.27, "optB88-vdW": -2.47, "HSE06-D3(BJ)": -2.83, "spread": "0.56 eV (22%)"}, "vibrations": "calculated", "desorption": {"log10_prefactor_per_second_at_400_C": 18.3, "log10_rate_constant_per_second": {"r²SCAN+rVV10": [-4.3, 0.8, 3.9], "rev-vdW-DF2": [-2.2, 2.4, 5.2], "optB88-vdW": [-4.1, 0.9, 4.1], "HSE06-D3(BJ)": [-7.5, -1.8]}}}, "fastest_reaction_by_r²SCAN+rVV10_at_400_C": {"equation": "N–H* + MoCl₅ → N–MoCl₄* + HCl", "sort": "exchange of its Cl with the face's N–H", "lengths_at_its_top_Å": {"N–H, parting": 3.25, "Mo–Cl, parting": 3.53, "Mo–N, forming": 1.92}, "vibrations": "calculated", "log10_prefactor_per_second_at_400_C": 12.4, "notes_on_the_results": {"doubts": ["At its path's end the HCl has given its proton to another atom, so its desorption energy includes its forming again."]}}, "other_reactions": [{"equation": "MoCl₅ → MoCl₅*, with new covalent bonds", "notes_on_the_results": {"doubts": ["At 400 °C its product mostly falls back."]}}], "notes_on_the_results": {"doubts": ["One of the face's protons moved to, or well towards, another atom under the bound molecule. The binding includes that, and no barrier to it was searched for."]}}}, "inhibitor_on_the_clean_surfaces": {"W(110)": {"cell": "1.13 nm², 64 atoms before the gas, 3×3 k-points and 510 eV", "whole_molecule": {"held_by": "10 bonds between its C and the face's W and 1 bond between its N and the face's W", "shortest_distances_Å": {"its C to the face's W": 2.19, "its N to the face's W": 2.28}, "its_most_stretched_bond": "C–C, by 6%", "bader_charge_of_the_bound_molecule_e": -1.12, "binding_energy_eV": {"r²SCAN+rVV10": -3.68, "optB88-vdW": -2.91}, "vibrations": "calculated", "desorption": {"log10_prefactor_per_second_at_400_C": 19.1, "log10_rate_constant_per_second": {"r²SCAN+rVV10": [-16.1, -8.2, -3.3], "rev-vdW-DF2": [-11.5, -4.6, -0.3], "optB88-vdW": [-8.7, -2.4]}}}, "fastest_reaction_by_r²SCAN+rVV10_at_400_C": {"equation": "aniline → NHPh* + H*, by N–H scission", "doubts": ["Some of these results are doubtful; see the notes after them."], "sort": "scission of its N–H bond", "lengths_at_its_top_Å": {"N–H, parting": 1.38}, "bader_charge_of_the_gas's_atoms_at_its_end_e": -1.82, "barrier_eV": {"r²SCAN+rVV10": 0.92, "rev-vdW-DF2": 0.89, "optB88-vdW": 0.91, "spread": "0.03 eV (3%)"}, "top_eV": {"r²SCAN+rVV10": -2.77, "rev-vdW-DF2": -2.31, "optB88-vdW": -2.0, "spread": "0.77 eV (28%)"}, "vibrations": "calculated", "log10_prefactor_per_second_at_400_C": 13.6, "notes_on_the_results": {"doubts": ["By r²SCAN+rVV10 at 400 °C its H could return within a second, so its rate holds only if that H is carried off.", "Its reaction energy is that of a lower form of the product, to which no way was calculated."]}}, "log10_rate_of_the_fastest_reaction_per_site_per_second": {"r²SCAN+rVV10": [5.3, 5.3, 5.3], "rev-vdW-DF2": [5.3, 5.3, 5.3], "optB88-vdW": [5.3, 5.3, 5.3], "spread": [0.0, 0.0, 0.0]}, "other_reactions": [{"equation": "aniline → C₆H₆N* + H*, by C–H scission", "r²SCAN+rVV10": {"top_eV": -2.75}}]}, "Si₃N₄": {"cell": "1.16 nm², 105 atoms before the gas, 1×1 k-points and 510 eV", "whole_molecule": {"held_by": "1 hydrogen bond between its H and the face's N", "shortest_distances_Å": {"its H to the face's N": 2.11}, "bader_charge_of_the_bound_molecule_e": -0.02, "binding_energy_eV": {"r²SCAN+rVV10": -0.89, "rev-vdW-DF2": -0.82, "optB88-vdW": -0.97, "HSE06-D3(BJ)": -0.98, "ωB97M-V": -0.91, "spread": "0.16 eV (18%)"}, "vibrations": "calculated", "desorption": {"log10_prefactor_per_second_at_400_C": 16.9, "log10_rate_constant_per_second": {"r²SCAN+rVV10": [9.6, 11.3, 12.3], "rev-vdW-DF2": [10.3, 11.8, 12.7], "optB88-vdW": [8.8, 10.6, 11.7], "HSE06-D3(BJ)": [8.8, 10.6, 11.7], "ωB97M-V": [9.4, 11.1, 12.2], "spread": [1.2, 1.0]}}}, "fastest_reaction_by_r²SCAN+rVV10_at_400_C": {"equation": "NH₂* + aniline → NHPh* + NH₃", "sort": "condensation of its N–H with the face's N–H group", "lengths_at_its_top_Å": {"N–H, parting": 1.7, "H–N, forming": 1.06, "Si–N, forming": 2.51}, "barrier_eV": {"r²SCAN+rVV10": 1.85, "rev-vdW-DF2": 1.72, "optB88-vdW": 1.77, "HSE06-D3(BJ)": 1.83, "ωB97M-V": 1.95, "spread": "0.23 eV (12%)"}, "top_eV": {"r²SCAN+rVV10": 0.96, "rev-vdW-DF2": 0.9, "optB88-vdW": 0.8, "HSE06-D3(BJ)": 0.85, "ωB97M-V": 1.05, "spread": "0.25 eV (26%)"}, "reaction_energy_with_the_by_product_in_the_gas_eV": {"r²SCAN+rVV10": -0.27, "rev-vdW-DF2": -0.25, "optB88-vdW": -0.33, "HSE06-D3(BJ)": -0.35, "ωB97M-V": -0.32, "spread": "0.10 eV (37%)"}, "desorption_barrier_of_the_by_product_eV": {"r²SCAN+rVV10": 0.51, "rev-vdW-DF2": 0.48, "optB88-vdW": 0.54, "HSE06-D3(BJ)": 0.51, "ωB97M-V": 0.5, "spread": "0.06 eV (12%)"}, "vibrations": "calculated and estimated", "log10_prefactor_per_second_at_400_C": 11.5}, "log10_rate_of_the_fastest_reaction_per_site_per_second": {"r²SCAN+rVV10": [-6.9, -7.8, -6.4], "rev-vdW-DF2": [-7.6, -7.4, -6.1], "optB88-vdW": [-6.1, -6.6, -5.4], "HSE06-D3(BJ)": [-6.0, -7.0, -5.8], "ωB97M-V": [-7.6, -7.8, -7.0], "spread": [1.2]}, "other_reactions": [{"equation": "aniline → NHPh* + H*, by N–H scission, opening one of the face's Si–N bonds", "r²SCAN+rVV10": {"top_eV": 0.69}, "notes_on_the_results": {"doubts": ["At 400 °C its product mostly falls back."]}}]}}, "inhibitor_layers": {"W(110)": {"form": "a layer of C₆H₆N from aniline, held by N–W and C–W bonds (aniline → C₆H₆N* + ½ H₂)", "molecules_in_the_cell": 4, "molecules_per_nm2": 2.7, "height_Å": 3.5, "bonds_to_the_face": {"N–W": {"for_each_molecule": 2.0, "mean_Å": 2.21}, "C–W": {"for_each_molecule": 6.0, "mean_Å": 2.4}}, "share_of_the_face_hidden_from_above": 0.9, "widest_opening_with_one_missing_Å": 4.2, "energy_of_adding_the_first_eV": {"r²SCAN+rVV10": -3.16, "rev-vdW-DF2": -2.84, "optB88-vdW": -2.62, "spread": "0.54 eV (17%)"}, "loss_by_H₂": {"equation": "C₆H₆N* + H₂ → aniline + H*", "doubts": ["Some of these results are doubtful; see the notes after them."], "note": "In r²SCAN+rVV10 its top is crossed far faster than this, and the rate is set by the escape of what leaves.", "reaction_energy_with_the_by_product_in_the_gas_eV": {"optB88-vdW": 1.74}, "vibrations": "calculated", "notes_on_the_results": {"doubts": ["Its path passes through a minimum at -1.43 eV in r²SCAN+rVV10, and its rate includes the wait there, with another state's vibrations standing in for that minimum's.", "The layer is crowded, in that its weakest molecule gains 1.6 eV less than a lone one in r²SCAN+rVV10. Any one molecule's loss can relieve that, so a fast loss may only thin the layer."]}}}, "Si₃N₄": {"no_layer": "No layer was built, since by r²SCAN+rVV10 the whole molecule leaves within a second even at 100 °C, and no reaction that was found would leave a lasting product within an hour at 1 kPa and up to 400 °C."}}, "precursor_on_a_full_layer": {"W(110)": {"cell": "1.48 nm², with 136 atoms in the slab and its layer, 2×2 k-points and a cutoff of 510 eV", "doubts": ["Some of these results are doubtful; see the notes after them."], "not_searched": ["No further reaction was searched, since in the learned potential the precursor reacts freely with the face itself."], "whole_molecule": {"held_by": "bonding of its Mo to the face's W, bonding of its Cl to the face's W and hydrogen bonding of its Cl to an inhibitor's H", "shortest_distances_Å": {"its Cl to the face's W": 2.46, "its Mo to the face's W": 2.69}, "height_of_its_Mo_above_the_undisturbed_layer's_highest_heavy_atom_Å": -2.6, "bader_charge_of_the_bound_molecule_e": -2.01, "binding_energy_eV": {"r²SCAN+rVV10": -3.64, "rev-vdW-DF2": -3.38, "optB88-vdW": -3.86, "spread": "0.48 eV (13%)"}, "vibrations": "estimated", "desorption": {"log10_prefactor_per_second_at_400_C": 18.7, "log10_rate_constant_per_second": {"r²SCAN+rVV10": [-15.6, -8.0, -3.1], "rev-vdW-DF2": [-13.2, -6.1], "optB88-vdW": [-17.7, -9.6, -4.5]}}}, "fastest_reaction_by_r²SCAN+rVV10_at_400_C": {"doubts": ["Some of these results are doubtful; see the notes after them."], "sort": "scission of its Mo–Cl bond", "lengths_at_its_top_Å": {"Mo–Cl, parting": 2.95}, "barrier_eV": {"r²SCAN+rVV10": 0.08, "rev-vdW-DF2": 0.12, "optB88-vdW": 0.14, "spread": "0.06 eV"}, "top_eV": {"r²SCAN+rVV10": -3.55, "rev-vdW-DF2": -3.27, "optB88-vdW": -3.72, "spread": "0.45 eV (13%)"}, "reaction_energy_eV": {"r²SCAN+rVV10": -3.54, "rev-vdW-DF2": -3.26, "optB88-vdW": -3.71, "spread": "0.45 eV (13%)"}, "vibrations": "from the clean face and estimated", "log10_prefactor_per_second_at_400_C": 13.2, "notes_on_the_results": {"doubts": ["A constrained structure stands in for its transition state, so its rate is rough. By r²SCAN+rVV10 at 400 °C its product mostly falls back, so its rate rests on the assumed further step, and would be higher if that is quicker.", "Its top is a structure with its reacting bonds held near the proposed lengths, since DFT's own scan from there met no smooth crest (a tenth of such scans rose by over 0.2 eV and then fell).", "The search moved inhibitors by up to 3.6 Å across the face, and the energies include that. No barrier to those moves was calculated, so the layer may block more than this shows.", "Other bonds changed too, or an inhibitor was pushed up, and the energies include that."]}}, "log10_rate_of_the_fastest_reaction_per_site_per_second": {"r²SCAN+rVV10": [-0.5, -0.2, 0.0], "rev-vdW-DF2": [-0.8, -0.4, -0.1], "optB88-vdW": [-1.0, -0.6, -0.3], "spread": [0.5, 0.4, 0.3]}, "other_reactions": [{"equation": "MoCl₅ → its products* (Mo–Cl parted)", "doubts": ["Some of these results are doubtful; see the notes after them."], "r²SCAN+rVV10": {"reaction_energy_eV": -2.42}, "notes_on_the_results": {"doubts": ["No barrier was found.", "At 400 °C its product mostly falls back.", "That nothing hinders its way from the gas is the learned potential's finding alone.", "Its product has a MoCl₄ with no bond to the face or the layer. Whether that would stay wasn't calculated."]}}], "notes_on_the_results": {"doubts": ["The search moved inhibitors by up to 3.5 Å across the face, and the energies include that. No barrier to those moves was calculated, so the layer may block more than this shows."]}}}, "precursor_on_a_layer_with_one_molecule_missing": {"W(110)": {"cell": "1.48 nm², with 123 atoms in the slab and its layer, 2×2 k-points and a cutoff of 510 eV", "not_searched": ["No further reaction was searched, since in the learned potential the precursor reacts freely with the face itself.", "The products of scission of its Mo–Cl bond didn't keep their bonds as DFT relaxed them."], "whole_molecule": {"held_by": "bonding of its Mo to the face's W, bonding of its Cl to the face's W and hydrogen bonding of its Cl to an inhibitor's H", "shortest_distances_Å": {"its Cl to the face's W": 2.46, "its Mo to the face's W": 2.74}, "height_of_its_Mo_above_the_undisturbed_layer's_highest_heavy_atom_Å": 0.0, "bader_charge_of_the_bound_molecule_e": -1.8, "binding_energy_eV": {"r²SCAN+rVV10": -5.21, "rev-vdW-DF2": -4.66, "optB88-vdW": -4.56, "spread": "0.65 eV (12%)"}, "vibrations": "estimated", "desorption": {"log10_prefactor_per_second_at_400_C": 18.7, "log10_rate_constant_per_second": {"r²SCAN+rVV10": [-30.8, -19.7, -12.7], "rev-vdW-DF2": [-25.4, -15.6, -9.3], "optB88-vdW": [-24.5, -14.9, -8.8], "spread": [6.3, 4.8, 3.9]}}}, "fastest_reaction_by_r²SCAN+rVV10_at_400_C": {"equation": "MoCl₅ → its products* (Mo–Cl parted)", "doubts": ["Some of these results are doubtful; see the notes after them."], "sort": "the reaction of a pose as DFT relaxed it", "reaction_energy_eV": {"r²SCAN+rVV10": -5.76, "rev-vdW-DF2": -5.16, "optB88-vdW": -5.08, "spread": "0.68 eV (12%)"}, "vibrations": "estimated", "notes_on_the_results": {"doubts": ["No barrier was found on the path to its product, so its rate is an upper limit.", "That nothing hinders its way from the gas is the learned potential's finding alone."]}}, "log10_rate_of_the_fastest_reaction_per_site_per_second": {"r²SCAN+rVV10": [4.1, 4.1, 4.0], "rev-vdW-DF2": [4.1, 4.1, 4.0], "optB88-vdW": [4.1, 4.1, 4.0], "spread": [0.0, 0.0, 0.0]}}}, "comparison": {"about": "These are calculated steps on ideal slabs, and no forecast of whether or where a film grows, even where the methods agree. A rule that we built on such steps called 22 of 50 published cases of selective deposition rightly (44%), where always saying “no selectivity” gets 25. What follows comes from the same states as the rates above. The precursor's uptake is how often an empty site gains it for at least a second. Where the bound molecule stays that long, every collision is assumed to count, less any that a calculated saddle before that state turns back. Otherwise it's the collisions times the chance of its likeliest reaction that leaves its central atom there. It has a range where a product can fall back or carry that atom off, or where the whole molecule, if it ignored its neighbours, would fill most sites but leaves within a second, as the further step that uses that state up takes a second or no time. Where r²SCAN+rVV10 has a by-product leave within that second, its calculated exit is the further step, and gives no range. By our own criterion the inhibitor stays where a lone molecule takes the layer's form within 100 s at 100 Pa, and then can't return to the gas within a second. A form that loses an H to a metal, or an acidic one to a bare metallic nitride's N or a metal's adsorbed O (whose hop to the metal is assumed), stays instead unless it's over 0.2 eV uphill in free energy, with that H adsorbed or gone as H₂ at 0.1 Pa, and always where we lack the H's energy. The layer is then taken to be complete, unless heat removes one of its molecules, or takes one over the top of a scission on a metal (other than a β hydrogen's), within a second, which may only thin it, and the precursor then has no rate. Nor has it where a form that wouldn't last crosses such a top, or loses one of two fragments other than H, sooner than it returns to the gas. Otherwise, where no form stays the surface is taken to be clean, though a few molecules may still break there, and where only another form does, whose layer wasn't calculated, the precursor has no rate. A layer is full by our own cut-off on what a further molecule gains, and a missing molecule's site is as it was before the inhibitor came. Further bonds, cross-links and reactions of a molecule's leftover ligands are left out, and only a few sorts of loss were searched. A form that has given off a by-product is assumed not to return, though on a hydroxylated oxide it might, by taking a neighbouring OH's proton.", "the_inhibitor's_fate": {"W(110)": {"note": "These leave out its decomposition, which has no calculated rate.", "r²SCAN+rVV10": ["stays unless it decomposes", "stays unless it decomposes", "stays unless it decomposes"], "rev-vdW-DF2": ["stays unless it decomposes", "stays unless it decomposes", "stays unless it decomposes"], "optB88-vdW": ["stays unless it decomposes", "stays unless it decomposes", "stays unless it decomposes"]}, "Si₃N₄": {"r²SCAN+rVV10": ["reacts too slowly to stay", "reacts too slowly to stay", "reacts too slowly to stay"], "rev-vdW-DF2": ["reacts too slowly to stay", "reacts too slowly to stay", "reacts too slowly to stay"], "optB88-vdW": ["reacts too slowly to stay", "reacts too slowly to stay", "reacts too slowly to stay"], "HSE06-D3(BJ)": ["reacts too slowly to stay", "reacts too slowly to stay", "reacts too slowly to stay"], "ωB97M-V": ["reacts too slowly to stay", "reacts too slowly to stay", "reacts too slowly to stay"]}}, "log10_of_the_precursor's_uptake_on_W(110)_over_that_on_Si₃N₄": {"without the inhibitor": {"r²SCAN+rVV10": [0.0, 0.1, 0.5], "rev-vdW-DF2": [0.0, 0.5, "0.4 to 1.4"], "optB88-vdW": [0.0, 0.0]}}, "at_400_C": {"the inhibitor": "By r²SCAN+rVV10, on W(110) the inhibitor stays unless it decomposes, and on Si₃N₄ it reacts too slowly to stay. On W(110) no rate is given for the layer's loss by heat.", "without the inhibitor": "By r²SCAN+rVV10, on W(110) the precursor binds by 6.8 eV and stays, and is assumed to be taken up at every collision, which is an upper limit, as any barrier on its way in is left out. On Si₃N₄ the precursor is taken up by reacting (N–H* + MoCl₅ → N–MoCl₄* + HCl), at about 10^4 s⁻¹. On Si₃N₄ that uptake is an empty site's, but most sites hold the whole molecule, and so react at about 10^2 s⁻¹. Its calculated uptake is within tenfold on the two by all 3 methods. It's over 1 s⁻¹ on both by all 3 methods."}}, "run_times": {"about": "Measured hours of all the calculations that this pair draws on, most of which other records share. A card is a GPU.", "programs": ["dft", "dft", "PET-MAD-S 1.6.0", "simple-dftd3 1.7"], "r²SCAN+rVV10": {"core_hours": 1087.83}, "rev-vdW-DF2": {"core_hours": 97.81}, "optB88-vdW": {"core_hours": 137.85}, "HSE06-D3(BJ)": {"core_hours": 0.14, "card_hours": 0.11}, "ωB97M-V": {"core_hours": 0.26, "card_hours": 0.08}, "searches, and other runs": {"core_hours": 311.46, "card_hours": 0.17}}}